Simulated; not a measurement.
{"material": "amorphous SiO₂/largely crystalline HfO₂ with an oxide layer of 50% Sc and 50% Ta, at 10.9×10¹⁴ cations/cm²", "family": "thinner and thicker dipole layers between amorphous silica and largely crystalline hafnia", "design": {"dopant": "Ta", "codopant": "Sc", "share": 50, "cations": 12}, "added_cations_1e14_per_cm2": {"Sc": 5.44, "Ta": 5.44}, "method": "Learned potentials made this structure. NEP89 quenched the two films, and PET-MAD relaxed them, and then, with every mass set to 25 u, melted the middle of the stack at 5000 K, held it at 3200 K for 4.5 ps, cooled it to 1400 K in 9 ps and then to 100 K, and relaxed it. r²SCAN at 500 eV (PAW, Γ point, dipole correction) then relaxed it for up to 12 steps, towards 0.12 eV/Å. Atoms tagged 0 stayed where the potentials put them, and those tagged 2 moved as one body. The undoped stacks' and crystalline oxides' values were calculated beforehand in the DFT code, with the same PAW files. A threshold shift is the vacuum step of a blank, which is the same stack with a layer of HfO₂, less this stack's. The blank's layer has as many cations as this one. What HSE06 adds to the blank is taken from a blank with eight. No cell was tested for whether bonds still join the silica to the hafnia.", "check_against_measurements": "At this dose the method failed its check. With La, Al and Y, mean shifts from the blank were 0.37 V off, where predicting no shift gives 0.29, though the three came out in the measured order. From the stack with no layer, which wasn't the check's zero, they were 0.20 V off. The measured values were interpolated or scaled from other doses, and the other elements and quantities are unchecked at this one. Measured with Sc alone, in other stacks: −0.05 V for a whole film of its oxide, with fixed charge taken out (Adachi et al., ECS Transactions 11(4), 157, 2007). Measured with Ta alone, in other stacks: about +0.1 V from a cap of unknown dose (Sato et al., VLSI Symposium 2008).", "limits": "There is no silicon channel, gate metal or fixed charge, and the layer was put at the interface by hand. The potentials have no explicit long-range electrostatics. PET-MAD's energies favour large dipoles more than r²SCAN's do, so it probably exaggerates differences between layers. The slab's free faces can set its gap. The melt's height is fixed by an assumed volume for each oxide, which the added thickness mostly repeats.", "note": "This is one small glass. Its step scatters from glass to glass by 0.6 to 1.2 V, depending on the layer, so only the mean of many is a prediction. A state's shares are as the DFT code divides it among the atoms, and another division would give other shares.", "zero_of_the_shifts": "The blank only adds HfO₂ to HfO₂, which should shift nothing, yet its vacuum step lies 0.41 ± 0.05 V from that of the stack with no layer, for an unknown cause. So the zero of these shifts is unsure by about that much, and those from the blank were mostly more negative than the measured ones. This layer's mean shift is negative from the blank and positive from the stack with no layer, so the calculation doesn't show which way it moves a threshold.", "threshold_shift_of_all_cells_V": {"mean": -0.111, "standard_error": 0.075, "cells": 128, "mean_from_the_stack_with_no_layer": 0.299}, "r2SCAN": {"vacuum_step_hafnia_less_silica_eV": -0.401, "slab_gap_eV": 3.325, "highest_filled_state_shares": {"O": 0.95, "Si": 0.0, "Hf": 0.05, "Ta": 0.0, "Sc": 0.0}, "lowest_empty_state_shares": {"O": 0.35, "Si": 0.0, "Hf": 0.04, "Ta": 0.54, "Sc": 0.08}, "threshold_shift_V": -1.052, "largest_force_left_eV_per_angstrom": 0.072, "dopants": {"Sc": {"effective_coordination_number": 4.69, "oxygen_bond_angstrom": 2.085, "share_of_its_oxygens_on_Si": 0.15, "share_of_its_oxygens_on_Hf": 0.7}, "Ta": {"effective_coordination_number": 5.04, "oxygen_bond_angstrom": 1.94, "share_of_its_oxygens_on_Si": 0.12, "share_of_its_oxygens_on_Hf": 0.64}}, "Si_O_Si_bridges": 43, "oxygens_on_one_Si": 10, "O_O_bonds": 0}, "structure_from_the_learned_potentials": {"cell_angstrom": [10.5, 10.5, 30.0], "elements": "O Si O Si O O Si Si O Si O Si O O O O Si O O O O Si Si O O O Si O O O O O Si O O O O Si O O O O Si O O Si Si Si O O O Si O O Si O O O O O O Si Si O O O O O Si Si Si Si O O O O O Hf O Hf O Hf O O O O Hf O O O Hf O O O Hf Hf O O O O O Hf O O O Hf O O O O O Hf Hf Hf Hf Hf Hf O O Hf O O O O Hf Hf O Hf O O Hf O Hf O O O O Hf Hf Hf O O O O O O O Ta O Sc O O Ta O O O O O O Sc O O O Ta Sc O Ta O O O Sc O Ta O Ta O O O Sc Sc", "tags": "110001111000001110101000011001101010100010010100000011001001111111111100121211121111221212211211111221221222122112122122212212122222111122121211111111111111111111111111111111111111", "positions_angstrom": [[0.123, 9.03, 12.619], [6.791, 2.567, 10.957], [5.775, 4.204, 5.285], [0.482, 7.724, 5.928], [7.397, 4.171, 7.295], [2.701, 3.846, 9.776], [5.658, 0.034, 10.617], [1.638, 9.192, 12.172], [6.756, 3.814, 11.978], [7.151, 4.893, 5.848], [1.87, 5.605, 8.164], [2.647, 4.184, 8.174], [4.549, 8.046, 6.186], [10.038, 4.964, 7.16], [7.031, 2.828, 9.388], [6.377, 6.349, 13.128], [5.841, 6.987, 9.629], [0.224, 9.252, 5.384], [7.266, 7.819, 9.64], [6.677, 8.81, 7.299], [5.51, 1.617, 11.046], [1.114, 0.074, 5.837], [10.056, 5.0, 5.529], [2.691, 8.866, 8.089], [0.391, 0.531, 7.205], [0.872, 4.922, 11.554], [2.366, 4.252, 11.34], [0.072, 7.45, 7.504], [1.223, 1.496, 5.056], [10.058, 5.974, 9.607], [0.128, 1.53, 11.895], [8.544, 4.627, 5.024], [3.316, 8.902, 9.621], [0.797, 4.043, 5.048], [2.36, 2.834, 12.152], [3.434, 2.932, 5.34], [6.791, 10.324, 9.433], [5.918, 7.465, 6.817], [4.088, 4.281, 7.439], [10.306, 6.548, 5.046], [0.063, 7.042, 14.453], [8.363, 1.619, 7.39], [0.286, 5.98, 8.184], [9.509, 3.524, 10.464], [2.669, 10.062, 5.89], [7.032, 5.433, 11.953], [9.507, 0.617, 8.012], [7.537, 9.067, 8.645], [5.611, 6.534, 8.11], [2.092, 7.518, 5.876], [8.942, 9.605, 8.117], [4.738, 3.371, 6.242], [8.079, 1.61, 11.499], [9.839, 1.117, 9.502], [7.131, 2.637, 7.78], [1.788, 3.089, 7.302], [8.653, 5.62, 11.793], [5.706, 2.26, 7.013], [6.842, 6.506, 5.88], [4.178, 5.758, 14.648], [4.415, 7.714, 10.061], [9.556, 1.958, 10.818], [0.612, 5.933, 15.427], [6.123, 5.802, 10.645], [3.396, 5.299, 11.99], [2.028, 8.88, 10.622], [2.713, 8.297, 13.076], [4.195, 10.216, 9.954], [1.443, 1.685, 12.81], [9.898, 5.036, 10.912], [1.808, 2.898, 5.664], [3.081, 8.616, 6.524], [2.103, 10.029, 21.35], [2.045, 8.92, 24.972], [5.696, 4.858, 21.237], [5.545, 8.918, 24.968], [3.106, 2.648, 19.224], [9.941, 7.088, 18.189], [8.73, 5.536, 18.818], [3.796, 2.521, 24.534], [2.25, 5.184, 21.362], [4.078, 5.983, 20.792], [3.164, 3.885, 16.918], [1.173, 5.541, 18.675], [3.798, 3.99, 23.143], [7.297, 3.989, 23.152], [9.918, 8.917, 14.57], [2.054, 6.477, 24.916], [2.838, 7.496, 19.969], [0.295, 3.993, 23.155], [7.295, 2.516, 24.538], [6.606, 9.311, 16.576], [5.016, 1.186, 17.095], [9.045, 6.476, 24.923], [3.867, 9.007, 20.881], [0.428, 5.427, 20.651], [4.713, 8.28, 14.653], [6.75, 4.114, 18.538], [0.062, 7.372, 20.207], [2.049, 3.669, 24.964], [7.299, 1.264, 22.952], [2.776, 6.806, 18.034], [3.804, 6.518, 22.958], [0.288, 1.267, 22.957], [0.515, 3.375, 20.082], [5.548, 5.107, 23.44], [0.293, 9.239, 23.158], [7.298, 6.517, 22.961], [9.781, 0.174, 16.85], [3.794, 9.238, 23.151], [9.043, 3.668, 24.972], [9.818, 1.852, 19.601], [8.103, 4.543, 16.967], [3.797, 7.769, 24.544], [1.346, 10.236, 17.349], [0.295, 7.772, 24.551], [9.045, 5.108, 23.448], [5.192, 7.599, 20.973], [5.547, 1.224, 24.904], [7.296, 7.769, 24.548], [3.794, 1.263, 22.952], [9.018, 0.041, 21.15], [7.298, 9.236, 23.153], [5.547, 6.474, 24.917], [7.077, 0.806, 20.537], [0.294, 2.52, 24.542], [8.155, 2.623, 20.593], [5.546, 10.352, 23.435], [0.297, 6.519, 22.966], [9.043, 8.92, 24.976], [2.044, 10.356, 23.44], [5.543, 3.666, 24.964], [7.49, 4.489, 20.388], [2.072, 6.293, 16.151], [5.341, 10.483, 21.349], [3.808, 10.27, 19.252], [2.044, 1.228, 24.908], [9.044, 10.356, 23.441], [4.855, 3.37, 18.25], [2.048, 5.109, 23.442], [3.964, 3.015, 14.381], [9.042, 1.225, 24.915], [9.077, 5.139, 21.371], [1.216, 8.213, 17.866], [9.936, 2.799, 17.815], [4.15, 0.503, 14.497], [8.173, 0.928, 18.687], [8.182, 9.725, 17.688], [2.162, 0.189, 12.728], [7.572, 0.083, 13.191], [7.277, 6.026, 16.08], [6.452, 9.846, 19.04], [5.002, 9.706, 17.769], [4.104, 5.29, 18.861], [0.576, 0.251, 19.231], [0.969, 2.049, 14.3], [8.852, 8.665, 19.026], [7.943, 8.779, 14.042], [8.872, 3.17, 15.554], [1.468, 3.418, 18.216], [9.144, 8.293, 16.574], [5.877, 3.468, 16.336], [10.019, 5.585, 16.58], [5.274, 1.971, 15.33], [3.818, 1.485, 20.644], [1.194, 4.618, 14.622], [3.24, 9.467, 14.696], [1.379, 1.69, 16.807], [6.693, 1.395, 14.361], [6.163, 9.801, 11.955], [0.17, 9.346, 20.714], [3.267, 9.77, 16.641], [10.117, 1.802, 15.68], [9.324, 0.532, 14.415], [3.029, 4.446, 15.137], [4.496, 7.912, 17.797], [5.55, 2.151, 19.894], [1.276, 9.614, 15.263], [6.682, 7.533, 15.008], [4.272, 6.749, 12.96]]}, "structure_after_r2SCAN": {"cell_angstrom": [10.5, 10.5, 30.0], "elements": "O Si O Si O O Si Si O Si O Si O O O O Si O O O O Si Si O O O Si O O O O O Si O O O O Si O O O O Si O O Si Si Si O O O Si O O Si O O O O O O Si Si O O O O O Si Si Si Si O O O O O Hf O Hf O Hf O O O O Hf O O O Hf O O O Hf Hf O O O O O Hf O O O Hf O O O O O Hf Hf Hf Hf Hf Hf O O Hf O O O O Hf Hf O Hf O O Hf O Hf O O O O Hf Hf Hf O O O O O O O Ta O Sc O O Ta O O O O O O Sc O O O Ta Sc O Ta O O O Sc O Ta O Ta O O O Sc Sc", "tags": "110001111000001110101000011001101010100010010100000011001001111111111100121211121111221212211211111221221222122112122122212212122222111122121211111111111111111111111111111111111111", "positions_angstrom": [[0.203, 8.665, 12.568], [6.824, 2.407, 10.944], [5.775, 4.204, 5.285], [0.482, 7.724, 5.928], [7.397, 4.171, 7.295], [2.746, 3.801, 9.752], [5.677, -0.093, 10.646], [1.696, 8.886, 12.093], [6.839, 3.671, 11.934], [7.151, 4.893, 5.848], [1.87, 5.605, 8.164], [2.647, 4.184, 8.174], [4.549, 8.046, 6.186], [10.038, 4.964, 7.16], [7.015, 2.77, 9.385], [6.484, 6.136, 13.058], [5.892, 6.93, 9.63], [0.224, 9.252, 5.384], [7.296, 7.795, 9.62], [6.677, 8.81, 7.299], [5.533, 1.479, 11.085], [1.114, 0.074, 5.837], [10.056, 5.0, 5.529], [2.691, 8.866, 8.089], [0.391, 0.531, 7.205], [0.968, 4.818, 11.531], [2.412, 4.052, 11.344], [0.072, 7.45, 7.504], [1.223, 1.496, 5.056], [10.089, 5.9, 9.616], [0.09, 1.326, 11.942], [8.544, 4.627, 5.024], [3.337, 8.776, 9.612], [0.797, 4.043, 5.048], [2.355, 2.564, 12.011], [3.434, 2.932, 5.34], [6.772, 10.303, 9.411], [5.918, 7.465, 6.817], [4.088, 4.281, 7.439], [10.306, 6.548, 5.046], [0.328, 6.598, 14.317], [8.363, 1.619, 7.39], [0.286, 5.98, 8.184], [9.602, 3.415, 10.483], [2.669, 10.062, 5.89], [7.135, 5.268, 11.874], [9.507, 0.617, 8.012], [7.537, 9.067, 8.645], [5.611, 6.534, 8.11], [2.092, 7.518, 5.876], [8.942, 9.605, 8.117], [4.738, 3.371, 6.242], [8.117, 1.456, 11.418], [9.92, 1.066, 9.486], [7.131, 2.637, 7.78], [1.788, 3.089, 7.302], [8.744, 5.494, 11.78], [5.706, 2.26, 7.013], [6.842, 6.506, 5.88], [4.465, 5.458, 14.658], [4.442, 7.593, 10.06], [9.601, 1.85, 10.827], [0.864, 5.415, 15.219], [6.222, 5.7, 10.584], [3.491, 4.956, 12.114], [2.011, 8.624, 10.525], [2.861, 8.012, 12.91], [4.201, 10.08, 10.016], [1.506, 1.389, 12.712], [9.993, 4.932, 10.905], [1.808, 2.898, 5.664], [3.081, 8.616, 6.524], [2.526, 9.232, 21.138], [2.496, 8.073, 24.754], [6.091, 4.088, 21.024], [5.997, 8.071, 24.75], [3.505, 1.977, 19.014], [10.282, 6.417, 18.032], [8.966, 4.958, 18.602], [4.247, 1.674, 24.316], [2.706, 4.388, 21.148], [4.502, 5.242, 20.576], [3.483, 3.277, 16.609], [1.505, 4.885, 18.47], [4.25, 3.143, 22.925], [7.749, 3.142, 22.934], [10.11, 8.442, 14.576], [2.505, 5.63, 24.698], [3.226, 6.761, 19.788], [0.746, 3.146, 22.937], [7.746, 1.669, 24.32], [6.908, 8.772, 16.384], [5.327, 0.691, 16.877], [9.496, 5.629, 24.705], [4.304, 8.279, 20.654], [0.884, 4.744, 20.493], [4.933, 7.981, 14.445], [7.114, 3.381, 18.377], [0.423, 6.657, 20.047], [2.5, 2.822, 24.746], [7.751, 0.417, 22.734], [3.134, 6.138, 17.848], [4.255, 5.671, 22.74], [0.739, 0.42, 22.739], [0.929, 2.701, 19.867], [5.999, 4.26, 23.222], [0.744, 8.392, 22.94], [7.75, 5.67, 22.743], [10.101, -0.554, 16.636], [4.245, 8.391, 22.933], [9.495, 2.82, 24.754], [10.209, 1.191, 19.484], [8.282, 4.019, 16.743], [4.248, 6.922, 24.326], [1.661, 9.61, 17.217], [0.746, 6.925, 24.333], [9.497, 4.261, 23.23], [5.612, 6.851, 20.745], [5.998, 0.377, 24.686], [7.747, 6.922, 24.33], [4.246, 0.416, 22.734], [9.447, -0.669, 20.957], [7.749, 8.389, 22.935], [5.998, 5.627, 24.699], [7.484, 0.115, 20.381], [0.745, 1.673, 24.324], [8.522, 1.944, 20.411], [5.998, 9.505, 23.217], [0.749, 5.672, 22.748], [9.495, 8.072, 24.758], [2.495, 9.508, 23.222], [5.994, 2.819, 24.746], [7.902, 3.837, 20.183], [2.297, 5.741, 16.003], [5.782, 9.712, 21.139], [4.192, 9.632, 19.072], [2.495, 0.381, 24.69], [9.495, 9.509, 23.223], [5.233, 2.678, 18.047], [2.5, 4.262, 23.224], [4.426, 2.748, 14.046], [9.493, 0.378, 24.697], [9.545, 4.346, 21.149], [1.558, 7.602, 17.732], [10.301, 2.09, 17.659], [4.26, 0.238, 14.316], [8.588, 0.241, 18.541], [8.496, 9.051, 17.586], [2.207, -0.091, 12.536], [7.879, -0.384, 13.049], [7.477, 5.525, 15.891], [6.804, 9.194, 18.813], [5.307, 9.162, 17.536], [4.476, 4.624, 18.61], [0.971, -0.384, 19.08], [1.217, 1.651, 14.267], [9.251, 8.02, 18.905], [8.166, 8.333, 13.931], [9.123, 2.607, 15.47], [1.858, 2.735, 18.006], [9.364, 7.613, 16.445], [6.239, 2.985, 16.146], [10.275, 4.996, 16.353], [5.537, 1.56, 15.088], [4.224, 0.79, 20.45], [1.507, 4.191, 14.336], [3.447, 9.14, 14.515], [1.712, 1.047, 16.664], [6.947, 0.923, 14.174], [6.28, 9.589, 11.885], [0.581, 8.632, 20.489], [3.576, 9.291, 16.453], [10.387, 1.259, 15.631], [9.558, 0.07, 14.324], [3.348, 4.035, 14.888], [4.782, 7.368, 17.539], [5.932, 1.412, 19.698], [1.548, 9.108, 15.105], [6.876, 7.109, 14.932], [4.42, 6.474, 12.958]]}, "run_times": ["melt and quench of 2 cells with the learned potential PET-MAD, 64 runs (180 atoms): 2,666 to 7,675 s each on 4 vCPUs (AMD EPYC, Intel Xeon).", "r²SCAN relaxation, 128 runs (180 atoms): 144 to 955 s each on 16 vCPUs (AMD EPYC, Intel Xeon).", "HSE06 single point, 4 runs (180 atoms): 532 to 933 s each on 16 vCPUs (AMD EPYC)."]}